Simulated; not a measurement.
{"formula": "Li4Ga3Si3O12Cl", "space_group": "P-43n", "property": "infrared spectrum", "method": {"name": "r²SCAN, from the harmonic vibrations at Γ and the Born charges", "program": "dft", "known_error": "In our tests of r²SCAN on 200 measured infrared and Raman lines of 41 crystals, half of the frequencies were within 1.6% and nine in ten within 7%, soft ones worst, but no intensity was compared with a measurement."}, "notes": ["By symmetry, the optical modes are 4A1 + 10E, seen in Raman spectra alone; 18T2, seen in both Raman and infrared spectra; and 6A2 + 17T1, seen in neither.", "Only a few kinds of bond are examined in naming a mode's motion, so it may also stretch others.", "The lines are at their harmonic, transverse frequencies. Stability away from Γ wasn't calculated. Intensities are areas, averaged over directions and for a mole of the formula as it's written. A relative one has the largest as 100, and is null where symmetry forbids the line. Only the main shares of the kinetic energy are given.", "The remaining notes are on the crystal's structure and ground state.", "The gap in r²SCAN is typically 20 to 30% too narrow, by our tests."], "values": {"infrared_active_lines": 18, "strongest_line_cm-1": 909, "its_intensity_km_per_mol": 4410, "total_intensity_km_per_mol": 12820, "highest_polar_longitudinal_frequency_cm-1": 1012, "lines": [{"frequency_cm-1": 99, "symmetry": "T2", "relative_intensity": 0, "raman_active": true, "kinetic_energy": "Ga 45%, O 35%"}, {"frequency_cm-1": 104, "symmetry": "T1", "relative_intensity": null, "raman_active": false, "kinetic_energy": "Cl 73%"}, {"frequency_cm-1": 118, "symmetry": "T2", "relative_intensity": 1, "raman_active": true, "kinetic_energy": "Cl 82%"}, {"frequency_cm-1": 120, "symmetry": "T1", "relative_intensity": null, "raman_active": false, "kinetic_energy": "Ga 47%, O 30%, Cl 17%"}, {"frequency_cm-1": 133, "symmetry": "A2", "relative_intensity": null, "raman_active": false, "kinetic_energy": "Ga 64%, O 18%, Si 18%"}, {"frequency_cm-1": 147, "symmetry": "E", "relative_intensity": null, "raman_active": true, "kinetic_energy": "Ga 53%, O 38%"}, {"frequency_cm-1": 148, "symmetry": "T2", "relative_intensity": 0, "raman_active": true, "kinetic_energy": "Ga 62%, O 25%"}, {"frequency_cm-1": 152, "symmetry": "T1", "relative_intensity": null, "raman_active": false, "kinetic_energy": "O 43%, Ga 42%"}, {"frequency_cm-1": 169, "symmetry": "T1", "relative_intensity": null, "raman_active": false, "kinetic_energy": "O 57%, Ga 19%"}, {"frequency_cm-1": 178, "symmetry": "T2", "relative_intensity": 0, "raman_active": true, "kinetic_energy": "O 81%"}, {"frequency_cm-1": 203, "symmetry": "T1", "relative_intensity": null, "raman_active": false, "kinetic_energy": "O 73%, Si 20%", "motion": "shifts SiO₄ groups"}, {"frequency_cm-1": 234, "symmetry": "T2", "relative_intensity": 5, "raman_active": true, "kinetic_energy": "O 64%, Ga 27%"}, {"frequency_cm-1": 252, "symmetry": "T1", "relative_intensity": null, "raman_active": false, "kinetic_energy": "O 63%, Li 24%"}, {"frequency_cm-1": 257, "symmetry": "T2", "relative_intensity": 0, "raman_active": true, "kinetic_energy": "Li 52%, O 29%"}, {"frequency_cm-1": 268, "symmetry": "E", "relative_intensity": null, "raman_active": true, "kinetic_energy": "O 73%, Si 19%", "motion": "shifts SiO₄ groups"}, {"frequency_cm-1": 277, "symmetry": "A1", "relative_intensity": null, "raman_active": true, "kinetic_energy": "O 76%, Li 24%"}, {"frequency_cm-1": 281, "symmetry": "A2", "relative_intensity": null, "raman_active": false, "kinetic_energy": "O 58%, Li 24%"}, {"frequency_cm-1": 289, "symmetry": "T1", "relative_intensity": null, "raman_active": false, "kinetic_energy": "O 43%, Li 39%"}, {"frequency_cm-1": 290, "symmetry": "T2", "relative_intensity": 22, "raman_active": true, "kinetic_energy": "O 50%, Li 31%"}, {"frequency_cm-1": 307, "symmetry": "T1", "relative_intensity": null, "raman_active": false, "kinetic_energy": "O 56%, Li 28%"}, {"frequency_cm-1": 322, "symmetry": "E", "relative_intensity": null, "raman_active": true, "kinetic_energy": "O 58%, Li 31%"}, {"frequency_cm-1": 327, "symmetry": "T2", "relative_intensity": 3, "raman_active": true, "kinetic_energy": "O 35%, Li 30%, Ga 22%"}, {"frequency_cm-1": 328, "symmetry": "T1", "relative_intensity": null, "raman_active": false, "kinetic_energy": "Li 49%, O 34%"}, {"frequency_cm-1": 353, "symmetry": "E", "relative_intensity": null, "raman_active": true, "kinetic_energy": "Li 71%, O 22%"}, {"frequency_cm-1": 353, "symmetry": "T2", "relative_intensity": 11, "raman_active": true, "kinetic_energy": "Li 72%"}, {"frequency_cm-1": 362, "symmetry": "A1", "relative_intensity": null, "raman_active": true, "kinetic_energy": "Li 73%, O 27%"}, {"frequency_cm-1": 376, "symmetry": "T2", "relative_intensity": 25, "raman_active": true, "kinetic_energy": "O 43%, Li 24%, Si 21%"}, {"frequency_cm-1": 400, "symmetry": "E", "relative_intensity": null, "raman_active": true, "kinetic_energy": "Li 75%, O 17%"}, {"frequency_cm-1": 400, "symmetry": "A2", "relative_intensity": null, "raman_active": false, "kinetic_energy": "Li 75%, O 18%"}, {"frequency_cm-1": 401, "symmetry": "T1", "relative_intensity": null, "raman_active": false, "kinetic_energy": "Li 72%"}, {"frequency_cm-1": 414, "symmetry": "T2", "relative_intensity": 9, "raman_active": true, "kinetic_energy": "Li 59%, O 27%"}, {"frequency_cm-1": 426, "symmetry": "T1", "relative_intensity": null, "raman_active": false, "kinetic_energy": "Li 60%, O 28%"}, {"frequency_cm-1": 468, "symmetry": "T2", "relative_intensity": 11, "raman_active": true, "kinetic_energy": "O 48%, Si 36%", "motion": "bends SiO₄ groups"}, {"frequency_cm-1": 510, "symmetry": "E", "relative_intensity": null, "raman_active": true, "kinetic_energy": "O 60%, Si 25%", "motion": "bends SiO₄ groups"}, {"frequency_cm-1": 513, "symmetry": "A2", "relative_intensity": null, "raman_active": false, "kinetic_energy": "O 68%, Si 24%", "motion": "bends SiO₄ groups"}, {"frequency_cm-1": 534, "symmetry": "T1", "relative_intensity": null, "raman_active": false, "kinetic_energy": "O 81%, Ga 18%", "motion": "stretches Ga–O"}, {"frequency_cm-1": 545, "symmetry": "E", "relative_intensity": null, "raman_active": true, "kinetic_energy": "O 87%"}, {"frequency_cm-1": 552, "symmetry": "A1", "relative_intensity": null, "raman_active": true, "kinetic_energy": "O 96%"}, {"frequency_cm-1": 598, "symmetry": "T2", "relative_intensity": 13, "raman_active": true, "kinetic_energy": "O 79%", "motion": "bends SiO₄ groups"}, {"frequency_cm-1": 606, "symmetry": "E", "relative_intensity": null, "raman_active": true, "kinetic_energy": "O 84%", "motion": "bends SiO₄ groups"}, {"frequency_cm-1": 628, "symmetry": "A2", "relative_intensity": null, "raman_active": false, "kinetic_energy": "O 81%", "motion": "bends SiO₄ groups"}, {"frequency_cm-1": 637, "symmetry": "T1", "relative_intensity": null, "raman_active": false, "kinetic_energy": "O 76%, Si 22%", "motion": "bends SiO₄ groups"}, {"frequency_cm-1": 654, "symmetry": "T2", "relative_intensity": 14, "raman_active": true, "kinetic_energy": "O 69%, Si 19%", "motion": "bends SiO₄ groups"}, {"frequency_cm-1": 664, "symmetry": "T2", "relative_intensity": 14, "raman_active": true, "kinetic_energy": "O 75%", "motion": "bends SiO₄ groups"}, {"frequency_cm-1": 667, "symmetry": "T1", "relative_intensity": null, "raman_active": false, "kinetic_energy": "O 74%", "motion": "bends SiO₄ groups"}, {"frequency_cm-1": 898, "symmetry": "A1", "relative_intensity": null, "raman_active": true, "kinetic_energy": "O 100%", "motion": "stretches Si–O symmetrically"}, {"frequency_cm-1": 902, "symmetry": "T1", "relative_intensity": null, "raman_active": false, "kinetic_energy": "O 94%", "motion": "stretches Si–O"}, {"frequency_cm-1": 905, "symmetry": "E", "relative_intensity": null, "raman_active": true, "kinetic_energy": "O 97%", "motion": "stretches Si–O symmetrically"}, {"frequency_cm-1": 909, "symmetry": "T2", "relative_intensity": 100, "raman_active": true, "kinetic_energy": "O 64%, Si 36%", "motion": "stretches Si–O antisymmetrically"}, {"frequency_cm-1": 913, "symmetry": "A2", "relative_intensity": null, "raman_active": false, "kinetic_energy": "O 58%, Si 42%", "motion": "stretches Si–O antisymmetrically"}, {"frequency_cm-1": 924, "symmetry": "T2", "relative_intensity": 50, "raman_active": true, "kinetic_energy": "O 60%, Si 40%", "motion": "stretches Si–O antisymmetrically"}, {"frequency_cm-1": 940, "symmetry": "T2", "relative_intensity": 10, "raman_active": true, "kinetic_energy": "O 61%, Si 39%", "motion": "stretches Si–O antisymmetrically"}, {"frequency_cm-1": 944, "symmetry": "T1", "relative_intensity": null, "raman_active": false, "kinetic_energy": "O 64%, Si 35%", "motion": "stretches Si–O antisymmetrically"}, {"frequency_cm-1": 996, "symmetry": "E", "relative_intensity": null, "raman_active": true, "kinetic_energy": "O 63%, Si 36%", "motion": "stretches Si–O antisymmetrically"}, {"frequency_cm-1": 1019, "symmetry": "T1", "relative_intensity": null, "raman_active": false, "kinetic_energy": "O 62%, Si 38%", "motion": "stretches Si–O antisymmetrically"}]}, "structure": {"cell": {"a": 8.495}, "sites": [["Li", "8e", 0.171, 0.171, 0.171], ["Ga", "6c", 0.25, 0.5, 0], ["Si", "6d", 0.25, 0, 0.5], ["O", "24i", 0.0998, 0.3739, 0.6453], ["Cl", "2a", 0, 0, 0]], "relaxed_in": "r²SCAN", "starting_structure": "a calculated one from the Materials Project"}, "ground_state": {"method": "r²SCAN", "program": "dft", "energy_above_hull_meV_per_atom": 5, "magnetic_order": "none"}, "notes_on_the_results": {"notes": ["The Born charges, as means over directions and each element's atoms, are 1.07 for Li, 2.69 for Ga, 3.00 for Si, −1.69 for O and −1.04 for Cl. A line's dipole needn't follow from the mean Born charges, since their principal values run from −2.47 to −1.13 for O. A flat surface's strongest phonon polariton, at which the permittivity is −1, lies at 984 cm⁻¹."]}, "run_times": {"this_property": ["r²SCAN DFPT Γ-point phonons, permittivity and Born charges with their ground state (46 atoms, 3×3×3 k-mesh, further k-points of its own for the field's response): 4.3 min on 4 vCPUs (Intel Xeon 6975P-C)."]}}